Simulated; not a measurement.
{"formula": "Ba3TeO4Cl2", "space_group": "Amm2", "property": "electric field gradients and quadrupole couplings", "method": {"name": "r²SCAN", "program": "dft", "known_error": "In our tests on 74 crystals, 83 quadrupole couplings of various elements lay typically 10% from the measured ones, and within 25% four times in five, though small ones can be far off."}, "notes": ["The gradients are for atoms at rest. Vzz is the tensor's principal value of largest size. A coupling is the size of eQVzz/h, for the isotope's tabulated quadrupole moment Q (Stone, IAEA, INDC(NDS)-0833, 2021). A site's number counts its element's sites in the structure's order.", "Spin–orbit coupling is left out, which can move the gradients at and beside Te. In our tests it moved some heavy elements' by next to nothing, and Bi's in Bi₂Se₃ by over half.", "The remaining notes are on the crystal's structure and ground state.", "The gap in r²SCAN is typically 20 to 30% too narrow, by our tests."], "values": {"sites": {"Ba1": {"Vzz_1e21_V_per_m2": -6.62, "asymmetry": 0.11, "isotope": "137Ba", "quadrupole_coupling_size_MHz": 37.8, "highest_NQR_line_MHz": 18.9}, "Ba2": {"Vzz_1e21_V_per_m2": 15.3, "asymmetry": 0.18, "isotope": "137Ba", "quadrupole_coupling_size_MHz": 87.5, "highest_NQR_line_MHz": 44.0}, "Ba3": {"Vzz_1e21_V_per_m2": 5.5, "asymmetry": 0.1, "isotope": "137Ba", "quadrupole_coupling_size_MHz": 31.4, "highest_NQR_line_MHz": 15.7}, "Te": {"Vzz_1e21_V_per_m2": -40.9, "asymmetry": 0.0}, "Cl1": {"Vzz_1e21_V_per_m2": 1.65, "asymmetry": 0.71, "Vzz_axis": "along b", "isotope": "35Cl", "quadrupole_coupling_size_MHz": 3.26, "highest_NQR_line_MHz": 1.76}, "Cl2": {"Vzz_1e21_V_per_m2": 2.42, "asymmetry": 0.06, "Vzz_axis": "along a", "isotope": "35Cl", "quadrupole_coupling_size_MHz": 4.78, "highest_NQR_line_MHz": 2.39}, "O": {"Vzz_1e21_V_per_m2": 9.96, "asymmetry": 0.45, "isotope": "17O", "quadrupole_coupling_size_MHz": 6.16, "highest_NQR_line_MHz": 1.78}}}, "structure": {"cell": {"a": 5.845, "b": 5.847, "c": 13.54}, "sites": [["Ba", "2a", 0, 0, 0], ["Ba", "2a", 0, 0, 0.2926], ["Ba", "2b", 0.5, 0, 0.5083], ["Te", "2b", 0.5, 0, 0.8358], ["Cl", "2a", 0, 0, 0.6208], ["Cl", "2b", 0.5, 0, 0.1335], ["O", "8f", 0.2764, 0.2244, 0.8888]], "relaxed_in": "r²SCAN", "starting_structure": "a calculated one, made by putting other elements into a structure from the Materials Project or the Crystallography Open Database and relaxing it with the learned potential PET-OMat"}, "ground_state": {"method": "r²SCAN", "program": "dft", "energy_above_hull_meV_per_atom": 35, "magnetic_order": "none"}, "notes_on_the_results": {"notes": ["By Löwdin's projections, Cl1's p orbital along the axis of Vzz holds 1.82 electrons, and the two across it 1.85 each on average; Cl2's p orbital along the axis of Vzz holds 1.82 electrons, and the two across it 1.86 each on average. These counts move charge from anions to cations, so they compare only between sites with like neighbours, and to about 0.03 electron. In our tests an imbalance of under 0.2 electron followed the gradient poorly."]}, "run_times": {"this_property": ["r²SCAN single point with electric field gradients (10 atoms, 200 k-points): 15 s on 4 vCPUs (Intel Xeon).", "r²SCAN single point (10 atoms, 200 k-points): 23 s on 4 vCPUs (Intel Xeon).", "Together these used 2.5 vCPU-minutes."]}}